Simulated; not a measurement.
{"formula": "NiCo5Se8", "space_group": "F-43m", "property": "band gap", "method": {"name": "HSE06, without phonons or spin–orbit coupling", "program": "dft", "known_error": "In our tests HSE06 and r²SCAN disagreed on which magnets are half-metals, as on Co₂MnSi and Co₂FeSi, and we have no test of one spin's gap against measurement."}, "notes": ["HSE06 exaggerates a metal's splitting of the spins, and can make a half-metal of one that really has no such gap, or no moments.", "The calculation keeps the crystal's symmetry, so it could miss a gap that needs orbitals or charges to order, or atoms to pair.", "The remaining notes are on the crystal's structure and ground state.", "Without a U, r²SCAN can turn an insulating sulfide or selenide with moments into a metal, as r²SCAN did GaV₄S₈ in our tests, though most such metals had no gap in HSE06 either.", "r²SCAN can give a metal moments that are too large, or that the real one lacks, and can choose the wrong order."], "values": {"band_gap_eV": 0.0}, "structure": {"cell": {"a": 9.9}, "sites": [["Ni", "4a", 0, 0, 0], ["Co", "4c", 0.25, 0.25, 0.25], ["Co", "16e", 0.6256, 0.6256, 0.6256], ["Se", "16e", 0.3858, 0.3858, 0.3858], ["Se", "16e", 0.8652, 0.8652, 0.8652]], "relaxed_in": "r²SCAN", "starting_structure": "a calculated one from the Alexandria database"}, "ground_state": {"method": "r²SCAN", "program": "dft", "energy_above_hull_meV_per_atom": 8, "band_gap_eV": 0.0, "magnetic_order": "ferrimagnetic"}, "notes_on_the_results": {"notes": ["It is a half-metal in HSE06: the minority spin has a gap of 1.37 eV, with the Fermi level about 0.5 eV above the gap's lower edge.", "In r²SCAN it isn't a half-metal."]}, "run_times": {"this_property": ["HSE06 single point with band energies, 2 runs (14 atoms, 4×4×4 k-mesh, bands at 2 k-points, spin-polarised): 5.0 to 7.2 min each on 16 vCPUs (AMD EPYC).", "PBEsol+U single point, 6 runs (14 atoms, 2×2×2 k-mesh, spin-polarised): 7 to 12 s each on 4 vCPUs (AMD EPYC), summing to 57 s.", "PBEsol+U search for the lowest filling of the orbitals (14 atoms, 2×2×2 k-mesh, spin-polarised, light settings): 28 s on 4 vCPUs (AMD EPYC).", "Together these used 3.3 vCPU-hours."]}}